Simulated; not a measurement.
{"formula": "CeBi2Cu2O4S2", "space_group": "I4/mmm", "property": "magnetic ordering temperature, exchange couplings and magnons", "method": {"name": "r²SCAN linear response, with a classical Monte Carlo", "program": "The DFT code and UppASD 6.0.2", "known_error": "Our tests had too few crystals with such spins to give its error, but a weak ferromagnet's temperature can be over ten times too high."}, "notes": ["These values belong to the calculated collinear order, which may well not be the real one, and another order would have others.", "The spins are turned slightly, with all the electrons free to relax, and the energy is mapped on E = −Σ J e·e over pairs of unit vectors, so a positive J favours parallel spins.", "The response is on a k-mesh of 315 points, with 232 empty bands and a smearing of 0.1 eV.", "The Curie–Weiss temperature is much rougher than an ordering temperature, and can have the wrong sign where couplings compete.", "The remaining notes are on the crystal's structure and ground state.", "r²SCAN leaves the 4f electron of trivalent Ce at the Fermi level, which can make an insulator a metal. A partly filled 4f shell has several states in r²SCAN, and a calculation can end in one that is up to 0.1 eV per atom above the lowest. r²SCAN binds monovalent Cu in oxides too weakly against divalent Cu and the metal, by about 0.1 eV for each Cu atom in our test against measurement. So it makes Cu₂O unstable against CuO and Cu, though the real one is stable.", "Without a U, r²SCAN can turn an insulating oxide or halide with moments into a metal."], "caution": "Some of these results are doubtful; see the notes after them.", "structure": {"cell": {"a": 3.872, "c": 22.933}, "sites": [["Ce", "2a", 0, 0, 0], ["Bi", "4e", 0, 0, 0.3864], ["Cu", "4d", 0, 0.5, 0.25], ["O", "8g", 0, 0.5, 0.0606], ["S", "4e", 0, 0, 0.1896]], "relaxed_in": "r²SCAN", "starting_structure": "a calculated one from the Alexandria database"}, "values": {"curie_temperature_K": null}, "ground_state": {"method": "r²SCAN", "program": "dft", "energy_above_hull_meV_per_atom": 10, "magnetic_order": "ferrimagnetic", "kind_of_order_is_decided_in_this_method": false}, "notes_on_the_results": {"notes": ["Because of the f moments of Ce, none of the figures below is given as a value.", "An oxide or a halide without a gap is often a false metal, whose couplings can be far from the real crystal's.", "In this calculation it is a metal. Its spins are Ce 0.22 μB, with what they induce around them. Spin–orbit coupling is left out, and the functional describes the f moments of Ce badly, so what follows may be far from the truth.", "The chief couplings in meV, each with the first atom's number of such neighbours: Ce–Ce +7.72 (2 at 3.87 Å), 0.00 (2 at 3.87 Å), +0.15 (4 at 5.48 Å), −0.09 (2 at 7.74 Å), 0.00 (2 at 7.74 Å).", "All of one atom's couplings add up to: Ce +15.8 meV. The model fades them out between 7 and 14 Å, and each sum is of the faded ones, though the chief couplings are given whole. Pairs that the crystal's symmetry relates have different couplings in this order, which no Heisenberg model on a rigid lattice would give. The couplings are therefore averaged for all but the magnons, and then add up to: Ce +15.8 meV.", "In the model this order is stable against every small turn, so no spiral, canting or other order lies lower.", "In a classical Monte Carlo (UppASD) it orders at 26 K, against 61 K in mean field. In one direction its order has next to no stiffness, since its layers or chains are hardly coupled or since couplings cancel, and a lone layer or chain of such spins never quite orders. So the Monte Carlo's figure is only an estimate: the temperature at which the order spreads across the finite sample that was simulated, or across one of its layers. Whether and where the real crystal orders would depend on its anisotropy and on quantum fluctuations, which are left out. In at least one direction its spins are joined only by pairs over 10.5 Å apart, whose couplings the model mostly or wholly fades out, so the metal's own may be stronger. The Curie–Weiss temperature is +61 K.", "Magnons, by UppASD's linear spin-wave theory without anisotropy: their band is 286 meV wide, and some spins twist almost freely, at least in one direction, so no stiffness is given for the long waves. The higher magnons would be broadened by the electrons' spin flips. The model holds these small moments at a fixed size, so its magnons may be far off.", "The remaining notes are on the crystal's structure and ground state.", "The magnetic order is undecided, since the lowest states are too close to rank with confidence. DFT often gives a metal weak moments that the real one lacks, so this one's may not be real."]}, "run_times": {"this_property": ["r²SCAN single point (22 atoms, 60 k-points, spin-polarised, light settings): 6 s on 16 vCPUs (AMD EPYC).", "r²SCAN single point with exchange couplings (22 atoms, 315 k-points, spin-polarised): 55 min on 32 vCPUs (Intel Xeon).", "UppASD, classical Heisenberg Monte Carlo temperature scan with the model's ground state and spin waves (2 spins and 68 couplings per cell, supercells of some thousands of spins): 43 s on 16 vCPUs (AMD EPYC).", "Together these used 30 vCPU-hours."]}}